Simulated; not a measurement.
{"formula": "Mg4NiAu3", "space_group": "P4/mmm", "property": "plasma frequency and Fermi velocity", "method": {"name": "r²SCAN", "program": "The DFT code and BoltzTraP2 26.3.1", "known_error": "In our tests on 28 metals, its plasma frequencies missed the measured ones by 13% in the median and were mostly too high, most of all in the magnets Fe and FeSn, at 1.7 and 2.6 times the measured."}, "notes": ["BoltzTraP2 interpolated the bands from 2400 irreducible k-points. The sums over the Fermi surface are at 300 K, without spin–orbit coupling. The plasma frequency is Drude's, unscreened. All electrons are taken to have one mean free path λ, which isn't calculated. Correlations that make electrons heavier are left out."], "structure": {"cell": {"a": 3.219, "c": 12.782}, "sites": [["Mg", "2g", 0, 0, 0.1113], ["Mg", "2g", 0, 0, 0.3694], ["Ni", "1c", 0.5, 0.5, 0], ["Au", "1d", 0.5, 0.5, 0.5], ["Au", "2h", 0.5, 0.5, 0.2367]], "relaxed_in": "r²SCAN", "starting_structure": "a calculated one from the Alexandria database"}, "values": {"plasma_frequency_eV": 7.06, "rms_fermi_velocity_1e5_m_per_s": 9.93, "resistivity_times_mean_free_path_1e-16_ohm_m2": 10.3, "lowest_plasma_frequency_eV": 5.98, "highest_plasma_frequency_eV": 7.55, "resistivity_times_mean_free_path_along_best_axis_1e-16_ohm_m2": 9.19, "resistivity_times_mean_free_path_along_worst_axis_1e-16_ohm_m2": 13.6}, "ground_state": {"method": "r²SCAN", "program": "dft", "energy_above_hull_meV_per_atom": 40, "magnetic_order": "none"}, "notes_on_the_results": {"notes": ["The plasma frequency is 7.55 eV in the ab plane and 5.98 along c, with a root mean square of 7.06. On their own k-mesh, these sums have 0.32 states per eV and atom at the Fermi level.", "The resistivity times λ is 9.19 × 10⁻¹⁶ Ω m² in the ab plane and 13.6 along c, with a harmonic mean of 10.3."]}, "run_times": {"this_property": ["r²SCAN single point with band energies, 2 runs (8 atoms, 324 k-points): 15 s (bands at 72 k-points) and 17 s (bands at 162 k-points) on 4 vCPUs (AMD EPYC).", "r²SCAN single point with band energies, 8 runs (8 atoms, 324 k-points): from 7 s (bands at 320 k-points) to 22 s (bands at 1,200 k-points) on 16 vCPUs, summing to 99 s.", "BoltzTraP2, band interpolation and Boltzmann transport, 5 runs (8 atoms, 7 bands): from 12 s (72 irreducible k-points) to 58 s (2,400 irreducible k-points) on 4 vCPUs (AMD EPYC), summing to 2.0 min.", "Together these used 36 vCPU-minutes."]}}